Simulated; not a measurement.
{"formula": "Sc4RuTe", "space_group": "P2_1/m", "property": "orbital make-up of the electronic states", "method": {"name": "r²SCAN, with Löwdin's projections of the states", "program": "our DFT code", "known_error": "In our tests on 61 crystals, our DFT code and VASP agreed within 0.05 eV on a centre and 1 point on a share nine times in ten, but another choice of orbitals often changes a share by 10 to 60% of itself, and typically moves a centre by 0.1 eV, or by 0.3 for an early metal's d and 0.7 for a metal's p."}, "notes": ["Our DFT code projects the states on free atoms' orbitals, made orthogonal by Löwdin's method, and our own script averages over energy, so counts and shares are approximate.", "A shell's centre is the mean energy of the middle 80% of its filled states, over all its element's atoms, and its marks are the means around their 10% and 90% points. Its count includes its share of the bonds, so a formally empty shell has one too.", "Energies are from the Fermi level, and states are counted down to −12 eV, or −17 for Sc 3d, Te 5s and Te 5p. A shell may have gaps between its marks, so its centre is a mean and needn't be a level. Weight in a distant band can pull a mark far out, and the centre too.", "Densities of states are of both spins, and are converged to about 5%, except beside narrow peaks and in dips. Those at the Fermi level are averaged over about 0.1 eV, so beside a steep edge they take in its tail.", "The rest of the states lies in shells that aren't named, such as most elements' outer s, or in no orbital, as between the atoms. Most metals' empty p shells aren't projected on, so their neighbours' counts and shares take in part of that weight.", "The d shell of Sc is wide enough to take in part of the neighbours' states, so its weight in the filled states and at the Fermi level can be too high.", "These states are calculated without spin–orbit coupling, which would split Te 5p."], "values": {"filled_shells": {"Sc 3d": {"electrons_per_atom": 1.9, "centre_eV": -1.67, "lower_mark_eV": -4.2, "upper_mark_eV": -0.2}, "Ru 4d": {"electrons_per_atom": 7.5, "centre_eV": -2.43, "lower_mark_eV": -3.0, "upper_mark_eV": -1.5}, "Te 5s": {"electrons_per_atom": 1.7, "centre_eV": -12.8, "lower_mark_eV": -13.1, "upper_mark_eV": -11.2}, "Te 5p": {"electrons_per_atom": 4.6, "centre_eV": -4.6, "lower_mark_eV": -5.7, "upper_mark_eV": -2.8}}, "states_at_the_fermi_level_per_eV_per_atom": 0.75, "mean_states_per_eV_per_atom_in_ranges_from_the_fermi_level": {"−1.5 to 0 eV": 0.65, "−0.3 to 0 eV": 0.79, "0 to 0.3 eV": 0.84, "0 to 1.5 eV": 1.19}, "shares_at_the_fermi_level_percent": {"Sc 3d": 78, "Ru 4d": 5, "Te 5p": 2, "the rest": 15}, "states_at_the_fermi_level_per_eV_per_atom_of_its_element": {"Sc 3d": 0.88, "Ru 4d": 0.22, "Te 5s": 0.011, "Te 5p": 0.071}}, "structure": {"cell": {"a": 5.688, "b": 5.935, "c": 8.306, "beta": 109.02}, "sites": [["Sc", "2e", 0.1527, 0.25, 0.0581], ["Sc", "2e", 0.722, 0.25, 0.685], ["Sc", "4f", 0.2621, 0.5018, 0.7567], ["Ru", "2e", 0.6167, 0.25, 0.9618], ["Te", "2e", 0.2206, 0.25, 0.4275]], "relaxed_in": "r²SCAN", "starting_structure": "a calculated one from the Alexandria database"}, "ground_state": {"method": "r²SCAN", "program": "our DFT code", "energy_above_hull_meV_per_atom": 100, "magnetic_order": "none"}, "notes_on_the_results": {"notes": ["Within 1.5 eV of the Fermi level the density of states, per eV and atom and averaged over about 0.1 eV, is highest (1.76) at +1.15 eV. Within 1.5 eV of the Fermi level it is lowest (0.39) at −1.45 eV."]}, "run_times": {"this_property": ["Our DFT code, r²SCAN single point with density of states (12 atoms, 210 k-points, 1,188-point k-mesh for the density of states): 89 s on 16 vCPUs (Intel Xeon)."]}}